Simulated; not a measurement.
{"material": "amorphous SiO₂/largely crystalline HfO₂ with an oxide layer of 75% W and 25% Na", "family": "dipole layers between amorphous silica and largely crystalline hafnia", "design": {"dopant": "W", "codopant": "Na", "share": 25}, "added_cations_1e14_per_cm2": {"Na": 1.81, "W": 5.44}, "method": "Learned potentials made this structure. NEP89 quenched the two films, and PET-MAD relaxed them, and then, with every mass set to 25 u, melted the middle of the stack at 5000 K, held it at 3200 K for 4.5 ps, cooled it to 1400 K in 9 ps and then to 100 K, and relaxed it. r²SCAN at 500 eV (PAW, Γ point, dipole correction) then relaxed it for up to 12 steps, towards 0.12 eV/Å. Atoms tagged 0 stayed where the potentials put them, and those tagged 2 moved as one body. The undoped stacks' and crystalline oxides' values were calculated beforehand in the DFT code, with the same PAW files. A threshold shift is the vacuum step of a blank, which is the same stack with a layer of HfO₂, less this stack's.", "check_against_measurements": "This method missed its check: for six elements, differences between mean shifts were 0.32 V off, where 0.25 was allowed and predicting no change gives 0.44. That supports a large change's direction, and not its size. The other quantities are unchecked. No measured shift was compared for Na. No measured shift was compared for W.", "limits": "There is no silicon channel, gate metal or fixed charge, and the layer was put at the interface by hand. The potentials have no explicit long-range electrostatics. PET-MAD's energies favour large dipoles more than r²SCAN's do, so it probably exaggerates differences between layers. The slab's free faces can set its gap. The melt's height is fixed by an assumed volume for each oxide, which the added thickness mostly repeats.", "note": "This is one small glass. Its step scatters from glass to glass by 0.6 to 1.2 V, depending on the layer, so only the mean of many is a prediction. A state's shares are as the DFT code divides it among the atoms, and another division would give other shares.", "zero_of_the_shifts": "The blank only adds HfO₂ to HfO₂, which should shift nothing, yet its vacuum step lies 0.26 ± 0.05 V from that of the stack with no layer, for an unknown cause. So the zero of these shifts is unsure by about that much, and those from the blank were mostly more negative than the measured ones.", "threshold_shift_of_all_cells_V": {"mean": -0.614, "standard_error": 0.08, "cells": 126, "mean_from_the_stack_with_no_layer": -0.355}, "r2SCAN": {"vacuum_step_hafnia_less_silica_eV": -2.838, "slab_gap_eV": 0.903, "highest_filled_state_shares": {"O": 0.94, "Si": 0.06, "Hf": 0.0, "W": 0.0, "Na": 0.0}, "lowest_empty_state_shares": {"O": 0.4, "Si": 0.0, "Hf": 0.14, "W": 0.45, "Na": 0.0}, "threshold_shift_V": 0.997, "largest_force_left_eV_per_angstrom": 0.102, "dopants": {"Na": {"effective_coordination_number": 4.11, "oxygen_bond_angstrom": 2.345, "share_of_its_oxygens_on_Si": 0.12, "share_of_its_oxygens_on_Hf": 0.38}, "W": {"effective_coordination_number": 4.02, "oxygen_bond_angstrom": 1.794, "share_of_its_oxygens_on_Si": 0.2, "share_of_its_oxygens_on_Hf": 0.52}}, "Si_O_Si_bridges": 45, "oxygens_on_one_Si": 6, "O_O_bonds": 0}, "structure_from_the_learned_potentials": {"cell_angstrom": [10.5, 10.5, 30.0], "elements": "O Si O Si O O Si Si O Si O Si O O O O Si O O O O Si Si O O O Si O O O O O Si O O O O Si O O O O Si O O Si Si Si O O O Si O O Si O O O O O O Si Si O O O O O Si Si Si Si O Hf O O Hf O O O Hf Hf O O O Hf O Hf O Hf O O Hf O O O O Hf O O O O O Hf Hf O O Hf Hf O O Hf Hf O Hf O O Hf O O O O O O O O Hf O Hf O Hf O O O O O O Hf O O O Hf Hf Hf W Na W O O O Na O O W O O O O O O O O O O O W W O O W O", "tags": "001110000111110001010111100110010101011101101011111100110110000000000011112222222112121111212222121111112121222222222121111222211122121211112111111111111111111111111111111", "positions_angstrom": [[10.264, 2.8, 5.323], [2.263, 7.018, 6.867], [4.11, 6.086, 13.336], [7.838, 0.651, 11.886], [3.858, 7.088, 10.887], [3.798, 2.827, 8.112], [10.419, 5.594, 7.363], [8.931, 3.667, 5.832], [3.517, 6.931, 5.864], [4.782, 7.032, 12.224], [5.436, 1.811, 9.813], [4.102, 2.807, 9.762], [10.372, 3.857, 11.663], [5.177, 9.781, 10.612], [2.628, 7.058, 8.448], [5.298, 7.05, 7.688], [6.586, 6.3, 8.28], [5.379, 1.662, 15.849], [7.691, 7.498, 8.345], [8.705, 6.676, 10.545], [1.378, 5.684, 6.684], [0.331, 0.09, 12.442], [5.091, 9.932, 12.22], [9.02, 2.661, 9.819], [0.634, 0.07, 10.865], [4.754, 1.205, 6.171], [3.985, 2.627, 6.508], [7.5, 0.312, 10.328], [0.628, 9.198, 13.323], [5.816, 10.239, 8.142], [1.142, 0.468, 5.953], [4.903, 8.5, 12.904], [9.658, 3.0, 8.393], [9.863, 4.428, 15.489], [2.437, 2.69, 5.96], [2.043, 4.559, 12.928], [10.167, 6.987, 8.139], [7.332, 5.907, 11.005], [4.238, 4.209, 10.443], [6.521, 0.132, 12.747], [7.506, 3.908, 5.046], [1.548, 8.25, 10.418], [5.988, 0.314, 9.648], [3.308, 9.922, 7.263], [8.132, 2.212, 12.17], [5.055, 7.336, 6.101], [0.611, 9.398, 9.784], [9.044, 7.512, 9.196], [6.446, 5.638, 9.704], [7.865, 4.537, 11.594], [9.562, 8.936, 9.686], [0.963, 5.029, 11.884], [1.452, 8.335, 6.359], [1.031, 9.946, 8.36], [2.475, 6.96, 10.056], [2.97, 1.952, 10.714], [5.306, 8.948, 5.877], [1.582, 5.68, 10.544], [6.339, 6.636, 12.017], [5.923, 6.235, 5.235], [10.247, 4.506, 8.545], [1.723, 9.815, 6.938], [6.281, 4.722, 5.807], [6.855, 5.044, 7.296], [4.933, 3.802, 5.879], [8.547, 2.899, 7.214], [9.44, 5.187, 6.142], [0.447, 2.175, 7.808], [0.943, 2.064, 6.238], [4.836, 10.209, 6.836], [2.885, 1.566, 12.289], [8.878, 3.34, 11.296], [8.482, 7.614, 17.887], [8.899, 5.906, 16.774], [0.616, 6.433, 24.891], [0.611, 8.875, 24.953], [9.366, 2.487, 24.53], [2.362, 6.482, 22.932], [4.112, 6.432, 24.89], [2.363, 1.235, 22.948], [2.362, 7.728, 24.522], [6.421, 3.767, 16.159], [6.168, 3.18, 20.371], [9.363, 9.207, 23.139], [6.008, 8.599, 19.254], [5.865, 2.487, 24.53], [7.242, 9.929, 17.24], [4.366, 4.118, 19.579], [7.522, 0.455, 21.256], [2.418, 6.554, 20.721], [5.86, 6.486, 22.932], [3.565, 2.616, 13.316], [0.615, 5.07, 23.414], [2.363, 3.953, 23.133], [7.614, 8.875, 24.954], [0.614, 3.632, 24.949], [9.032, 10.226, 19.26], [9.363, 7.731, 24.523], [2.411, 4.881, 19.374], [8.956, 2.922, 20.138], [8.105, 4.094, 17.603], [2.959, 2.038, 17.419], [4.187, 5.303, 21.271], [9.543, 6.777, 20.886], [4.113, 10.322, 23.43], [0.558, 0.034, 21.379], [9.366, 6.483, 22.936], [0.484, 4.086, 19.462], [7.615, 10.323, 23.433], [5.865, 3.958, 23.135], [7.615, 1.19, 24.907], [2.364, 2.485, 24.531], [0.613, 10.322, 23.431], [9.367, 3.953, 23.131], [7.617, 5.069, 23.412], [0.617, 1.188, 24.907], [4.112, 8.873, 24.951], [9.434, 1.09, 20.786], [4.115, 1.187, 24.906], [0.536, 5.967, 17.494], [4.088, 7.806, 20.784], [3.782, 2.461, 20.523], [2.874, 7.588, 18.601], [5.865, 9.211, 23.143], [7.617, 3.632, 24.945], [5.864, 1.239, 22.948], [5.863, 7.729, 24.522], [2.405, 10.414, 19.275], [5.702, 1.339, 20.876], [2.3, 7.368, 15.643], [4.113, 5.069, 23.414], [2.362, 9.208, 23.14], [5.925, 5.618, 19.304], [9.364, 1.234, 22.95], [0.762, 7.659, 20.544], [7.612, 6.435, 24.885], [4.168, 10.456, 21.256], [2.29, 1.075, 20.833], [0.609, 5.193, 21.273], [0.65, 8.875, 17.248], [4.113, 3.63, 24.947], [7.632, 4.303, 19.588], [3.996, 9.273, 19.28], [6.012, 6.933, 20.797], [1.599, 7.424, 17.211], [7.019, 0.284, 15.051], [10.112, 7.675, 13.665], [1.371, 1.246, 12.883], [5.334, 0.726, 18.976], [5.441, 4.045, 14.454], [1.266, 0.519, 17.221], [9.381, 5.48, 19.325], [7.9, 2.354, 15.771], [9.632, 2.826, 16.218], [0.018, 2.898, 17.82], [0.035, 1.588, 15.431], [7.627, 5.46, 21.31], [0.854, 2.374, 20.382], [8.56, 8.033, 13.107], [9.208, 0.087, 12.573], [7.191, 5.625, 15.898], [0.166, 6.281, 12.664], [7.909, 7.928, 20.567], [4.057, 9.994, 17.194], [9.799, 7.205, 15.358], [4.499, 1.247, 17.33], [3.684, 4.368, 13.949], [5.248, 3.389, 17.804], [3.775, 0.248, 12.606], [7.761, 9.056, 18.643], [3.005, 4.477, 15.508]]}, "structure_after_r2SCAN": {"cell_angstrom": [10.5, 10.5, 30.0], "elements": "O Si O Si O O Si Si O Si O Si O O O O Si O O O O Si Si O O O Si O O O O O Si O O O O Si O O O O Si O O Si Si Si O O O Si O O Si O O O O O O Si Si O O O O O Si Si Si Si O Hf O O Hf O O O Hf Hf O O O Hf O Hf O Hf O O Hf O O O O Hf O O O O O Hf Hf O O Hf Hf O O Hf Hf O Hf O O Hf O O O O O O O O Hf O Hf O Hf O O O O O O Hf O O O Hf Hf Hf W Na W O O O Na O O W O O O O O O O O O O O W W O O W O", "tags": "001110000111110001010111100110010101011101101011111100110110000000000011112222222112121111212222121111112121222222222121111222211122121211112111111111111111111111111111111", "positions_angstrom": [[10.264, 2.8, 5.323], [2.263, 7.018, 6.867], [4.13, 6.085, 13.325], [7.831, 0.659, 11.854], [3.848, 7.104, 10.887], [3.798, 2.827, 8.112], [10.419, 5.594, 7.363], [8.931, 3.667, 5.832], [3.517, 6.931, 5.864], [4.789, 7.037, 12.205], [5.427, 1.814, 9.827], [4.093, 2.826, 9.773], [10.376, 3.835, 11.651], [5.184, 9.776, 10.602], [2.628, 7.058, 8.448], [5.298, 7.05, 7.688], [6.586, 6.3, 8.28], [5.49, 1.638, 15.753], [7.691, 7.498, 8.345], [8.708, 6.662, 10.538], [1.378, 5.684, 6.684], [0.323, 0.111, 12.406], [5.088, 9.927, 12.202], [8.998, 2.668, 9.815], [0.617, 0.081, 10.838], [4.754, 1.205, 6.171], [3.985, 2.627, 6.508], [7.501, 0.316, 10.306], [0.638, 9.199, 13.267], [5.816, 10.239, 8.142], [1.142, 0.468, 5.953], [4.915, 8.498, 12.901], [9.658, 3.0, 8.393], [9.954, 4.464, 15.38], [2.437, 2.69, 5.96], [2.052, 4.561, 12.893], [10.167, 6.987, 8.139], [7.331, 5.9, 10.996], [4.223, 4.183, 10.51], [6.522, 0.132, 12.723], [7.506, 3.908, 5.046], [1.537, 8.246, 10.425], [5.977, 0.327, 9.638], [3.308, 9.922, 7.263], [8.127, 2.214, 12.168], [5.055, 7.336, 6.101], [0.606, 9.391, 9.774], [9.044, 7.506, 9.19], [6.447, 5.627, 9.7], [7.876, 4.547, 11.621], [9.558, 8.927, 9.697], [0.971, 5.005, 11.835], [1.452, 8.335, 6.359], [1.031, 9.946, 8.36], [2.473, 6.961, 10.048], [2.955, 1.906, 10.681], [5.306, 8.948, 5.877], [1.574, 5.675, 10.507], [6.346, 6.646, 12.004], [5.923, 6.235, 5.235], [10.247, 4.506, 8.545], [1.723, 9.815, 6.938], [6.281, 4.722, 5.807], [6.855, 5.044, 7.296], [4.933, 3.802, 5.879], [8.547, 2.899, 7.214], [9.44, 5.187, 6.142], [0.447, 2.175, 7.808], [0.943, 2.064, 6.238], [4.836, 10.209, 6.836], [2.884, 1.546, 12.249], [8.87, 3.344, 11.287], [8.563, 7.63, 17.798], [8.962, 5.932, 16.647], [0.718, 6.512, 24.791], [0.712, 8.954, 24.852], [9.467, 2.566, 24.43], [2.463, 6.561, 22.832], [4.213, 6.511, 24.789], [2.464, 1.314, 22.848], [2.463, 7.807, 24.421], [6.486, 3.772, 16.023], [6.264, 3.232, 20.288], [9.464, 9.286, 23.039], [6.103, 8.626, 19.166], [5.966, 2.566, 24.43], [7.329, 9.935, 17.13], [4.481, 4.153, 19.465], [7.624, 0.501, 21.175], [2.528, 6.595, 20.615], [5.961, 6.565, 22.832], [3.55, 2.588, 13.3], [0.716, 5.149, 23.314], [2.464, 4.032, 23.033], [7.715, 8.954, 24.854], [0.715, 3.711, 24.849], [9.105, 10.275, 19.151], [9.464, 7.81, 24.423], [2.532, 4.918, 19.279], [9.044, 2.964, 20.063], [8.204, 4.11, 17.508], [3.06, 2.017, 17.29], [4.301, 5.352, 21.171], [9.644, 6.823, 20.783], [4.214, 10.4, 23.33], [0.659, 0.107, 21.283], [9.467, 6.562, 22.835], [0.591, 4.168, 19.312], [7.716, 10.402, 23.333], [5.966, 4.036, 23.035], [7.716, 1.269, 24.807], [2.465, 2.564, 24.43], [0.714, 10.401, 23.331], [9.468, 4.032, 23.031], [7.718, 5.148, 23.312], [0.718, 1.267, 24.807], [4.213, 8.952, 24.851], [9.531, 1.134, 20.666], [4.216, 1.266, 24.806], [0.625, 5.921, 17.453], [4.189, 7.852, 20.711], [3.893, 2.506, 20.424], [2.972, 7.606, 18.543], [5.966, 9.29, 23.043], [7.718, 3.711, 24.845], [5.965, 1.318, 22.848], [5.964, 7.808, 24.421], [2.507, 10.452, 19.184], [5.804, 1.392, 20.775], [2.391, 7.388, 15.62], [4.214, 5.148, 23.314], [2.464, 9.287, 23.04], [6.027, 5.659, 19.192], [9.465, 1.313, 22.849], [0.868, 7.697, 20.456], [7.713, 6.514, 24.785], [4.264, 10.516, 21.167], [2.381, 1.144, 20.717], [0.714, 5.243, 21.172], [0.713, 8.85, 17.235], [4.214, 3.709, 24.846], [7.736, 4.334, 19.483], [4.091, 9.31, 19.198], [6.109, 6.969, 20.688], [1.675, 7.407, 17.174], [7.155, 0.264, 14.95], [10.13, 7.68, 13.576], [1.367, 1.247, 12.867], [5.462, 0.757, 18.89], [5.482, 4.03, 14.367], [1.369, 0.497, 17.068], [9.46, 5.521, 19.247], [7.989, 2.384, 15.666], [9.712, 2.868, 16.124], [0.087, 2.93, 17.736], [0.114, 1.619, 15.354], [7.715, 5.509, 21.216], [0.964, 2.436, 20.23], [8.569, 8.034, 13.044], [9.202, 0.097, 12.566], [7.266, 5.639, 15.798], [0.175, 6.263, 12.624], [8.017, 7.974, 20.47], [4.179, 9.981, 17.132], [9.874, 7.246, 15.296], [4.608, 1.242, 17.231], [3.699, 4.349, 13.876], [5.346, 3.38, 17.706], [3.768, 0.23, 12.6], [7.846, 9.082, 18.541], [3.043, 4.465, 15.445]]}, "run_times": ["melt and quench of 2 cells with the learned potential PET-MAD, 64 runs (171 atoms): 2,325 to 6,696 s each on 4 vCPUs (AMD EPYC, Intel Xeon).", "r²SCAN relaxation, 127 runs (171 atoms): 141 to 1,203 s each on 16 vCPUs (AMD EPYC, Intel Xeon).", "HSE06 single point, 4 runs (171 atoms): 728 to 1,085 s each on 16 vCPUs (AMD EPYC, Intel Xeon)."]}